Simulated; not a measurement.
{"formula": "Bi2O3", "space_group": "P2_1/c", "property": "relaxed structure and formation energy", "method": {"name": "r²SCAN", "program": "dft", "known_error": "On oxides and halides in our tests, it missed measured formation enthalpies by 0.07 eV per atom and volumes by 1% on average. Its competing phases and elements may have used any of our builds. Put on one zero, their energies agreed within 0.13 meV per atom in nine of ten, but about one magnetic run in fifty ended in another state."}, "notes": ["A learned potential took the relaxation's first steps, and DFT finished it. No distortion of lower symmetry was looked for, except any that an order of spins or orbitals brings, so the crystal may be unstable against one.", "The values with spin–orbit coupling rest on a further run, with no atom moved. All the others leave it out. In our tests on four compounds of Pb, formation energies lay 0.12 eV per atom below measured enthalpies on average without the coupling, and 0.03 below with it.", "The hull is built from a list of measured and predicted phases of these elements, in the same method. Most of those were relaxed by a learned potential and then loosely by DFT, which in a few left the potential's cell as it was.", "Without spin–orbit coupling, which lowers free atoms of Tl, Pb, Bi and Po, the cohesive energy is too high.", "A label such as Bi1 counts that element's sites, in the structure's order.", "The formation energy is relative to rhombohedral Bi and O₂ molecules.", "The relaxed crystal is itself among the listed phases, one from the Materials Project.", "With spin–orbit coupling a gap in r²SCAN is usually too narrow, so it needn't be nearer the real one than the gap without."], "caution": "Some of these results are doubtful; see the notes after them.", "structure": {"cell": {"a": 9.309, "b": 7.342, "c": 10.114, "beta": 102.54}, "sites": [["Bi", "4e", 0.073, 0.1275, 0.1643], ["Bi", "4e", 0.2103, 0.5943, 0.0732], ["Bi", "4e", 0.2909, 0.1152, 0.9335], ["Bi", "4e", 0.4149, 0.5958, 0.8189], ["O", "4e", 0.0712, 0.1324, 0.825], ["O", "4e", 0.2163, 0.5614, 0.5748], ["O", "4e", 0.2217, 0.0466, 0.3434], ["O", "4e", 0.2683, 0.1966, 0.6136], ["O", "4e", 0.3068, 0.6419, 0.2838], ["O", "4e", 0.4187, 0.6481, 0.0304]], "relaxed_in": "r²SCAN", "before_relaxation": {"source": "a calculated one from the Materials Project", "space_group": "P2_1/c", "cell": {"a": 9.208, "b": 7.296, "c": 10.073, "beta": 102.54}, "sites": [["Bi", "4e", 0.0742, 0.1266, 0.1628], ["Bi", "4e", 0.2114, 0.5984, 0.0716], ["Bi", "4e", 0.2945, 0.1175, 0.9305], ["Bi", "4e", 0.423, 0.5923, 0.8178], ["O", "4e", 0.0679, 0.132, 0.8239], ["O", "4e", 0.2187, 0.5648, 0.5739], ["O", "4e", 0.2244, 0.0501, 0.346], ["O", "4e", 0.2783, 0.1969, 0.6167], ["O", "4e", 0.3112, 0.6413, 0.2842], ["O", "4e", 0.4255, 0.652, 0.0316]]}}, "values": {"formation_energy_eV_per_atom": -1.274, "energy_above_hull_meV_per_atom": 10, "cohesive_energy_eV_per_atom": 3.89, "band_gap_eV": 2.74, "gap_is_direct": false, "least_direct_gap_eV": 2.8, "density_g_per_cm3": 9.17, "volume_Å3_per_atom": 16.87, "magnetic_order": "none", "formation_energy_with_spin_orbit_eV_per_atom": -1.106, "band_gap_with_spin_orbit_eV": 2.5, "least_direct_gap_with_spin_orbit_eV": 2.54, "dimensions_of_bonding": 3, "is_polar": false, "nearest_neighbours_Å": {"Bi–O": 2.1}, "neighbours": {"Bi1": "5 O at 2.11 to 2.40 Å", "Bi2": "5 O (3 at 2.11 to 2.22 and 2 at 2.53 to 2.57 Å)", "Bi3": "5 O at 2.10 to 2.68 Å [2 more O at 3.17 to 3.25 Å]", "Bi4": "6 O (3 at 2.14 to 2.17 and 3 at 2.63 to 2.97 Å) [BiO₃ trigonal pyramid; 2 more O at 3.47 to 3.48 Å]", "O1": "3 Bi (1 at 2.10, 1 at 2.35 and 1 at 2.40 Å)", "O2": "4 Bi (2 at 2.15 to 2.25 and 2 at 2.53 to 2.76 Å, the nearest two 102° apart)", "O3": "4 Bi (2 at 2.11 to 2.14 and 2 at 2.57 to 2.68 Å, the nearest two 117° apart)", "O4": "4 Bi (3 at 2.22 to 2.37 and 1 at 2.97 Å)", "O5": "3 Bi (1 at 2.15, 1 at 2.17 and 1 at 2.45 Å, the nearest two 113° apart)", "O6": "3 Bi (1 at 2.11, 1 at 2.17 and 1 at 2.63 Å, the nearest two 110° apart)"}, "shortest_distances_of_other_pairs_Å": {"Bi–Bi": 3.41}, "lowest_mixture_of_other_formulas": [{"formula": "Bi25O38", "space_group": "P1", "share_of_atoms": 0.995, "formation_energy_eV_per_atom": -1.247, "structure_is_from": "the Materials Project"}, {"formula": "Bi", "share_of_atoms": 0.005}], "energy_above_that_mixture_meV_per_atom": -34}, "measured": ["Measured on Bi2O3 (α, monoclinic, P21/c): band gap 2.85 eV.", "Measured on Bi2O3 (β, tetragonal, P-421c): band gap 2.58 eV.", "Measured on Bi2O3 (phase not stated): band gap 2.8 eV (n-type).", "Measured on Bi2O3 (α, P21/c): band gap 2.84 eV (powder).", "Measured on Bi2O3 (monoclinic, P21/c): cohesive energy 3.573 eV per atom (0 K).", "Measured on Bi2O3 (bismite, P21/c): density 9200 kg/m³ (298 K).", "Measured on Bi2O3 (α, P21/c): density 9.2 g/cm³ (directly measured density).", "Measured on Bi2O3 (α (bismite), P21/c): density 9.371 g/cm³ (298 K, X-ray density).", "Measured on Bi2O3 (monoclinic, P21/c): formation enthalpy -574 kJ/mol (298 K).", "Measured on Bi2O3 (α, P21/c): formation enthalpy -571 kJ/mol, or -1.184 eV/atom (298 K).", "Measured on Bi2O3 (monoclinic, P21/c): formation enthalpy -574 kJ/mol, or -1.19 eV/atom (298 K).", "Measured on Bi2O3 (P-421c): volume 16.88 Å³/atom (diffraction).", "Measured on Bi2O3 (P-421c): volume 16.91 Å³/atom (diffraction)."], "notes_on_the_results": {"notes": ["Through their 5 O, Bi1 and Bi3 each share edges with 3 Bi, and corners with 7 Bi (Bi–O–Bi 94 to 149°). Through its 5 O, Bi2 shares edges with 4 Bi, and corners with 5 Bi (Bi–O–Bi 113 to 138°). Through its 6 O, Bi4 shares edges with 5 Bi, and corners with 5 Bi (Bi–O–Bi 94 to 149°).", "The strongest bonds, judged by their lengths, form a three-dimensional network, which would be layers without the Bi–O bonds of 2.63 Å or more.", "The crystal lies 10 meV per atom above another structure of this formula, a measured one (COD 1526458) in space group P2_1/c too but with its atoms arranged differently. That structure has a formation energy of −1.284 eV per atom and 16.7 Å³ per atom, and is listed with 20 atoms in its primitive cell. On its own mesh of k-points, that structure's gap is 2.8 eV in r²SCAN.", "No moments survive from a start with parallel spins.", "The band gap is indirect, from a point near k = (0.47, 0.22, 0.04) to a point near k = (0.5, 0, −0.28). At their nearest, the two edges' k-points lie 0.24 Å⁻¹ apart. The least direct gap lies at a point near k = (0.5, 0, −0.17). Here k is in the reciprocal axes of the conventional cell.", "Its band edges weren't searched for again with spin–orbit coupling, so its gap with that may be too wide.", "Without spin–orbit coupling, a wide gap in r²SCAN of an oxide of Bi is typically within about 10% of the measured edge of absorption."]}, "run_times": {"relaxation_and_ground_state": ["The learned potential PET-MAD, first guess at the structure, which DFT may not use (40 atoms): 13 s on 4 vCPUs (AMD EPYC).", "r²SCAN single point (40 atoms, 18 k-points, spin-polarised): 19 s on 16 vCPUs (AMD EPYC).", "r²SCAN single point (40 atoms, 12 k-points): 18 s on 4 vCPUs (AMD EPYC).", "r²SCAN relaxation, 2 runs (40 atoms): 25 s (60 k-points, 2 steps) and 31 s (18 k-points, 8 steps) on 16 vCPUs (AMD EPYC).", "r²SCAN single point with band energies, 3 runs (40 atoms, 18 k-points): from 27 s (bands at 52 k-points) to 40 s (bands at 70 k-points) on 16 vCPUs (AMD EPYC), summing to 95 s.", "r²SCAN+SOC single point with band energies (40 atoms, 12 k-points, bands at 15 k-points): 48 s on 16 vCPUs (AMD EPYC).", "Together these used 60 vCPU-minutes."]}}